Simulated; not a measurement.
{"formula": "FrCrF4", "space_group": "P-62m", "property": "a calculation that gave no result", "of": {"calculation": "magnetocrystalline anisotropy", "settings": {"functional": "r2SCAN", "self-consistent": false}}, "method": {"name": "magnetocrystalline anisotropy, for the crystal as relaxed in r²SCAN+U (U = 1 eV on Cr)", "program": "dft"}, "notes": ["The remaining notes are on the crystal's structure and ground state.", "Nearly all the compounds of Fr from which the hull is built are copies of like elements' compounds, so a missing competing phase is likelier than usual.", "In our tests on five chlorides and bromides, the gap in r²SCAN with a U was up to 1.5 eV too narrow. We have tested no fluoride, whose gap may be several eV too narrow.", "r²SCAN+U can choose the wrong magnetic order, or give one to a crystal that really has none."], "structure": {"cell": {"a": 9.781, "c": 3.899}, "sites": [["Fr", "3f", 0.4278, 0, 0], ["Cr", "3g", 0.7784, 0, 0.5], ["F", "3f", 0.782, 0, 0], ["F", "3g", 0.1642, 0, 0.5], ["F", "6k", 0.1586, 0.7265, 0.5]], "relaxed_in": "r²SCAN+U (U = 1 eV on Cr)", "starting_structure": "a guess, made by putting other elements into another crystal's structure, with its cell estimated from like compounds, by learned potentials and a fit to DFT's volumes"}, "ground_state": {"method": "r²SCAN+U", "program": "dft", "energy_above_hull_meV_per_atom": 0, "magnetic_order": "antiferromagnetic"}, "notes_on_the_results": {"notes": ["The anisotropy is not settled, since the spins' response to spin–orbit coupling comes out unstable. An unstable response may be the method's fault, or the calculated collinear order may be no minimum."]}, "run_times": {"this_calculation": ["r²SCAN single point with force-theorem magnetic anisotropy, stopped by an error, 3 runs (36 atoms, 3×3×3 k-mesh, spin-polarised): 3.6 to 5.3 min each on 16 vCPUs (Intel Xeon), summing to 14 min."]}}